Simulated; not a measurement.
{"formula": "ScBr3", "space_group": "R-3", "property": "Bader charges", "method": {"name": "r²SCAN+rVV10, with Bader's analysis of the density", "program": "our DFT code", "known_error": "In our tests on over 100 crystals, our DFT code's and VASP's mean charges of an element differed by 0.01 e in the median, and by about 0.3 e at most, in perchlorates, where our DFT code's match a calculation with all the electrons."}, "notes": ["A Bader charge is not an oxidation state: in a salt it's usually smaller, and in an alloy it also counts how the atoms share the space.", "Our own script averages the atoms' charges, and gives any maximum of the density on a bond between two like atoms of a non-metal or metalloid to those atoms.", "The remaining notes are on the crystal's structure and ground state.", "The gap of a halide in r²SCAN+rVV10 is typically 25 to 35% too narrow, by our tests."], "values": {"mean_charges_e": {"Sc": 1.92, "Br": -0.64}, "mean_basin_volumes_Å3": {"Sc": 10.2, "Br": 36.4}}, "structure": {"cell": {"a": 6.655, "c": 18.726}, "sites": [["Sc", "6c", 0, 0, 0.1664], ["Br", "18f", 0.0007, 0.3504, 0.4187]], "relaxed_in": "r²SCAN+rVV10", "starting_structure": "a calculated one from the Materials Cloud three-dimensional crystals database, as copied in the data set Massive Atomic Diversity"}, "ground_state": {"method": "r²SCAN+rVV10", "program": "our DFT code", "energy_above_hull_meV_per_atom": 0, "magnetic_order": "none"}, "run_times": {"this_property": ["Our DFT code, r²SCAN+rVV10 single point with Bader charges (8 atoms, 196 k-points): 14 s on 4 vCPUs (AMD EPYC)."]}}